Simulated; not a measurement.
{"material": "amorphous SiO₂/largely crystalline HfO₂ with an oxide layer of 50% Ba and 50% Nd", "family": "dipole layers between amorphous silica and largely crystalline hafnia", "design": {"dopant": "Ba", "codopant": "Nd", "share": 50}, "added_cations_1e14_per_cm2": {"Ba": 3.63, "Nd": 3.63}, "method": "Learned potentials made this structure. NEP89 quenched the two films, and PET-MAD relaxed them, and then, with every mass set to 25 u, melted the middle of the stack at 5000 K, held it at 3200 K for 4.5 ps, cooled it to 1400 K in 9 ps and then to 100 K, and relaxed it. r²SCAN in our DFT code at 500 eV (PAW, Γ point, dipole correction) then relaxed it for up to 12 steps, towards 0.12 eV/Å. Atoms tagged 0 stayed where the potentials put them, and those tagged 2 moved as one body. The undoped stacks' and crystalline oxides' values were calculated beforehand in our DFT code, with the same PAW files. A threshold shift is the vacuum step of a blank, which is the same stack with a layer of HfO₂, less this stack's. The learned potential is poor for open 4f shells, so it melted La in place of Nd, and only the DFT relaxation tells the two apart. There Nd is trivalent, with its 4f electrons held in the core, so their levels are left out of the gap.", "check_against_measurements": "This method missed its check: for six elements, differences between mean shifts were 0.32 V off, where 0.25 was allowed and predicting no change gives 0.44. That supports a large change's direction, and not its size. The other quantities are unchecked. No measured shift was compared for Ba. No measured shift was compared for Nd.", "limits": "There is no silicon channel, gate metal or fixed charge, and the layer was put at the interface by hand. The potentials have no explicit long-range electrostatics. PET-MAD's energies favour large dipoles more than r²SCAN's do, so it probably exaggerates differences between layers. The slab's free faces can set its gap. The melt's height is fixed by an assumed volume for each oxide, which the added thickness mostly repeats.", "note": "This is one small glass. Its step scatters from glass to glass by 0.6 to 1.2 V, depending on the layer, so only the mean of many is a prediction. A state's shares are as our DFT code divides it among the atoms, and another division would give other shares.", "caution": "Some of these results are doubtful; see the notes after them.", "zero_of_the_shifts": "The blank only adds HfO₂ to HfO₂, which should shift nothing, yet its vacuum step lies 0.26 ± 0.05 V from that of the stack with no layer, for an unknown cause. So the zero of these shifts is unsure by about that much, and those from the blank were mostly more negative than the measured ones.", "threshold_shift_of_all_cells_V": {"mean": -1.04, "standard_error": 0.076, "cells": 128, "mean_from_the_stack_with_no_layer": -0.775}, "r2SCAN": {"vacuum_step_hafnia_less_silica_eV": -0.785, "slab_gap_eV": 4.148, "highest_filled_state_shares": {"O": 0.95, "Si": 0.04, "Hf": 0.0, "Ba": 0.01, "Nd": 0.0}, "lowest_empty_state_shares": {"O": 0.6, "Si": 0.08, "Hf": 0.14, "Ba": 0.08, "Nd": 0.1}, "threshold_shift_V": -0.891, "largest_force_left_eV_per_angstrom": 0.112, "dopants": {"Ba": {"effective_coordination_number": 6.24, "oxygen_bond_angstrom": 2.773, "share_of_its_oxygens_on_Si": 0.33, "share_of_its_oxygens_on_Hf": 0.78}, "Nd": {"effective_coordination_number": 5.1, "oxygen_bond_angstrom": 2.384, "share_of_its_oxygens_on_Si": 0.3, "share_of_its_oxygens_on_Hf": 0.65}}, "Si_O_Si_bridges": 43, "oxygens_on_one_Si": 10, "O_O_bonds": 0}, "structure_from_the_learned_potentials": {"cell_angstrom": [10.5, 10.5, 29.0], "elements": "O O O O Si O O Si Si Si O O Si O O O O Si Si O O O O O Si Si O Si O O O O O Si Si Si O Si Si Si Si O O O O O O Si O O O O O O O O O O Si Si Si O O Si O O Si O O O Si O O O Hf O O Hf O O O Hf O O Hf O Hf Hf O O O O Hf Hf Hf O O O Hf Hf O O O O O O O Hf Hf Hf Hf O O Hf Hf O O O O Hf O O Hf Hf O Hf O Hf O O O Hf O O O O O O Hf O O O O O Ba Nd O O O Ba O O O O Nd O O Ba O Nd Ba Nd", "tags": "010010111110011101101110100110101000000001110010011010100001000001101110212112121222212221121112211222222211111112221111121121121212121222221211111111111111111111", "positions_angstrom": [[6.782, 2.084, 7.426], [5.744, 10.102, 12.733], [2.41, 1.189, 8.223], [6.141, 0.869, 5.186], [4.983, 6.702, 12.759], [6.708, 7.78, 6.454], [6.249, 8.307, 10.573], [9.262, 0.119, 11.711], [8.981, 5.416, 11.723], [6.605, 8.876, 12.041], [1.202, 7.382, 12.227], [4.824, 8.987, 5.307], [7.979, 6.825, 6.872], [4.029, 3.381, 12.885], [4.612, 6.461, 9.483], [8.654, 5.48, 10.118], [10.348, 5.186, 8.108], [2.988, 0.052, 9.485], [9.503, 6.37, 9.025], [9.706, 1.882, 7.828], [9.391, 0.84, 10.271], [9.096, 7.021, 12.195], [8.188, 4.391, 12.62], [5.014, 4.557, 7.623], [5.473, 10.358, 14.373], [10.426, 5.354, 6.492], [1.465, 5.712, 6.04], [1.354, 5.776, 12.469], [1.87, 9.368, 9.382], [2.702, 5.34, 8.318], [0.085, 4.949, 11.893], [10.083, 3.88, 5.936], [1.457, 5.502, 14.048], [9.359, 0.531, 8.662], [7.016, 2.098, 5.813], [4.957, 0.007, 5.914], [5.346, 5.989, 5.364], [6.513, 0.741, 8.283], [1.21, 9.049, 7.946], [5.143, 7.518, 5.974], [9.977, 2.309, 6.282], [4.194, 9.322, 9.538], [9.146, 1.2, 12.867], [6.358, 7.561, 13.035], [9.336, 6.486, 5.997], [7.905, 10.429, 8.301], [2.942, 0.715, 10.928], [2.366, 6.455, 7.191], [0.948, 1.643, 5.947], [4.621, 7.812, 17.533], [6.107, 1.157, 9.768], [7.331, 5.355, 7.062], [10.393, 7.372, 9.971], [8.602, 1.874, 5.473], [4.173, 3.83, 10.143], [1.222, 7.476, 7.736], [6.362, 3.542, 5.413], [3.753, 7.246, 6.837], [2.174, 0.802, 6.627], [4.703, 7.933, 10.182], [5.979, 4.816, 6.342], [10.334, 9.829, 8.222], [5.356, 10.391, 7.512], [4.13, 4.898, 8.939], [1.809, 9.721, 6.599], [10.465, 9.466, 11.773], [4.011, 4.402, 11.664], [3.577, 0.885, 5.806], [8.051, 9.542, 11.894], [2.641, 5.257, 11.677], [10.309, 7.862, 11.5], [8.545, 7.534, 8.192], [7.846, 5.528, 21.988], [7.606, 2.576, 18.467], [2.594, 6.647, 22.284], [4.703, 5.452, 18.64], [9.417, 2.367, 16.069], [9.596, 1.396, 22.285], [2.528, 6.648, 20.121], [7.844, 8.054, 21.795], [7.487, 7.973, 17.433], [4.344, 4.064, 23.384], [4.336, 2.807, 21.801], [6.095, 8.02, 23.747], [2.594, 1.398, 22.286], [2.593, 1.358, 20.159], [6.097, 6.646, 22.279], [4.344, 9.313, 23.382], [2.597, 5.213, 23.814], [9.633, 1.302, 20.106], [1.094, 1.163, 17.886], [0.842, 8.054, 21.798], [7.918, 7.434, 19.331], [3.182, 4.245, 14.651], [5.928, 9.268, 17.269], [6.098, 5.212, 23.808], [0.843, 2.804, 21.803], [0.777, 6.641, 17.978], [6.072, 2.103, 16.807], [6.096, 1.396, 22.284], [9.596, 2.769, 23.756], [2.592, 8.02, 23.754], [6.095, 10.46, 23.811], [2.596, 10.462, 23.812], [4.344, 0.281, 21.992], [7.844, 2.804, 21.8], [9.669, 5.124, 15.885], [8.778, 3.864, 17.313], [7.8, 0.537, 19.351], [0.838, 2.262, 19.462], [4.31, 7.51, 19.488], [9.653, 6.639, 20.167], [3.401, 9.32, 19.466], [0.845, 9.309, 23.383], [7.846, 9.308, 23.381], [9.596, 10.459, 23.812], [8.781, 9.29, 19.327], [6.96, 3.774, 16.249], [6.159, 6.805, 20.185], [0.759, 6.322, 16.009], [10.18, 3.924, 18.884], [7.846, 0.279, 21.994], [3.545, 4.173, 17.868], [4.362, 0.559, 19.444], [9.594, 8.017, 23.75], [0.796, 5.571, 19.569], [2.128, 3.955, 19.222], [7.847, 4.062, 23.38], [6.118, 1.376, 20.233], [9.594, 5.211, 23.81], [6.269, 9.231, 15.222], [0.846, 4.061, 23.387], [6.04, 9.534, 19.312], [6.094, 2.772, 23.752], [3.869, 10.234, 14.492], [0.846, 0.278, 21.993], [0.847, 5.526, 21.994], [2.594, 2.771, 23.757], [9.597, 6.645, 22.281], [4.336, 8.056, 21.798], [1.753, 2.928, 14.668], [4.344, 5.53, 21.993], [4.852, 2.721, 18.471], [7.291, 0.425, 17.339], [0.85, 9.199, 19.439], [2.382, 9.818, 12.692], [2.614, 5.262, 16.372], [4.298, 6.129, 14.092], [1.132, 0.212, 14.27], [6.51, 2.262, 11.847], [4.084, 7.725, 11.773], [4.57, 0.435, 17.378], [5.305, 5.386, 11.846], [4.15, 3.149, 16.048], [2.392, 1.012, 15.921], [7.821, 5.438, 18.436], [6.032, 1.308, 14.841], [6.372, 6.206, 15.977], [0.363, 8.092, 15.522], [6.424, 4.082, 19.832], [9.227, 10.022, 15.46], [9.975, 3.174, 14.121]]}, "structure_after_r2SCAN": {"cell_angstrom": [10.5, 10.5, 29.0], "elements": "O O O O Si O O Si Si Si O O Si O O O O Si Si O O O O O Si Si O Si O O O O O Si Si Si O Si Si Si Si O O O O O O Si O O O O O O O O O O Si Si Si O O Si O O Si O O O Si O O O Hf O O Hf O O O Hf O O Hf O Hf Hf O O O O Hf Hf Hf O O O Hf Hf O O O O O O O Hf Hf Hf Hf O O Hf Hf O O O O Hf O O Hf Hf O Hf O Hf O O O Hf O O O O O O Hf O O O O O Ba Nd O O O Ba O O O O Nd O O Ba O Nd Ba Nd", "tags": "010010111110011101101110100110101000000001110010011010100001000001101110212112121222212221121112211222222211111112221111121121121212121222221211111111111111111111", "positions_angstrom": [[6.782, 2.084, 7.426], [6.094, 10.119, 12.505], [2.41, 1.189, 8.223], [6.141, 0.869, 5.186], [5.334, 6.692, 12.595], [6.708, 7.78, 6.454], [6.33, 8.328, 10.315], [9.451, 0.036, 11.632], [9.333, 5.349, 11.788], [6.837, 8.879, 11.741], [1.509, 7.384, 11.999], [4.824, 8.987, 5.307], [7.979, 6.825, 6.872], [4.432, 3.397, 12.806], [4.602, 6.481, 9.433], [8.838, 5.463, 10.223], [10.348, 5.186, 8.108], [2.959, 0.054, 9.506], [9.533, 6.384, 9.041], [9.706, 1.882, 7.828], [9.537, 0.869, 10.251], [9.451, 6.936, 12.323], [8.592, 4.312, 12.717], [5.014, 4.557, 7.623], [5.797, 10.354, 14.135], [10.426, 5.354, 6.492], [1.465, 5.712, 6.04], [1.728, 5.805, 12.354], [1.867, 9.356, 9.374], [2.702, 5.34, 8.318], [0.449, 4.911, 11.884], [10.083, 3.88, 5.936], [2.031, 5.664, 13.909], [9.359, 0.531, 8.662], [7.016, 2.098, 5.813], [4.957, 0.007, 5.914], [5.346, 5.989, 5.364], [6.513, 0.741, 8.283], [1.21, 9.049, 7.946], [5.143, 7.518, 5.974], [9.977, 2.309, 6.282], [4.178, 9.346, 9.551], [9.257, 1.031, 12.845], [6.721, 7.555, 12.731], [9.336, 6.486, 5.997], [7.905, 10.429, 8.301], [2.88, 0.67, 10.966], [2.366, 6.455, 7.191], [0.948, 1.643, 5.947], [5.049, 7.821, 17.33], [6.147, 1.147, 9.774], [7.331, 5.355, 7.062], [10.411, 7.432, 9.941], [8.602, 1.874, 5.473], [4.34, 3.769, 10.055], [1.222, 7.476, 7.736], [6.362, 3.542, 5.413], [3.753, 7.246, 6.837], [2.174, 0.802, 6.627], [4.754, 7.953, 10.115], [5.979, 4.816, 6.342], [10.334, 9.829, 8.222], [5.356, 10.391, 7.512], [4.13, 4.898, 8.939], [1.809, 9.721, 6.599], [10.694, 9.447, 11.809], [4.329, 4.372, 11.565], [3.577, 0.885, 5.806], [8.33, 9.375, 11.495], [2.977, 5.249, 11.541], [10.521, 7.85, 11.483], [8.545, 7.534, 8.192], [8.375, 5.565, 21.718], [8.146, 2.594, 18.221], [3.123, 6.684, 22.015], [5.196, 5.452, 18.587], [9.837, 2.345, 15.851], [10.125, 1.432, 22.016], [3.015, 6.696, 19.852], [8.373, 8.091, 21.526], [7.969, 7.952, 17.068], [4.873, 4.1, 23.115], [4.865, 2.844, 21.532], [6.624, 8.057, 23.478], [3.123, 1.435, 22.016], [3.105, 1.387, 19.886], [6.626, 6.683, 22.01], [4.873, 9.349, 23.113], [3.126, 5.25, 23.545], [10.168, 1.314, 19.823], [1.661, 1.253, 17.584], [1.37, 8.09, 21.529], [8.433, 7.429, 18.989], [3.687, 4.373, 14.581], [6.374, 9.212, 16.998], [6.627, 5.248, 23.538], [1.372, 2.841, 21.534], [1.196, 6.793, 17.737], [6.536, 2.147, 16.56], [6.625, 1.433, 22.015], [10.124, 2.805, 23.486], [3.121, 8.057, 23.484], [6.624, 10.497, 23.541], [3.125, 10.499, 23.542], [4.873, 0.318, 21.723], [8.373, 2.841, 21.531], [10.12, 5.207, 15.647], [9.272, 3.886, 17.06], [8.309, 0.55, 19.075], [1.36, 2.312, 19.193], [4.839, 7.52, 19.268], [10.157, 6.677, 19.908], [3.915, 9.34, 19.262], [1.374, 9.346, 23.113], [8.374, 9.345, 23.112], [10.125, 10.496, 23.543], [9.308, 9.314, 18.896], [7.408, 3.834, 16.022], [6.726, 6.834, 19.922], [1.23, 6.38, 15.787], [10.736, 3.964, 18.552], [8.375, 0.316, 21.724], [4.077, 4.213, 17.739], [4.868, 0.555, 19.205], [10.123, 8.054, 23.481], [1.296, 5.644, 19.284], [2.637, 4.002, 19.045], [8.376, 4.099, 23.111], [6.643, 1.374, 19.966], [10.123, 5.248, 23.54], [6.613, 9.224, 14.948], [1.375, 4.097, 23.118], [6.565, 9.518, 19.034], [6.623, 2.808, 23.483], [4.181, 10.227, 14.264], [1.375, 0.314, 21.723], [1.376, 5.563, 21.724], [3.123, 2.808, 23.488], [10.126, 6.682, 22.011], [4.865, 8.093, 21.529], [2.207, 3.104, 14.582], [4.873, 5.567, 21.724], [5.405, 2.764, 18.257], [7.71, 0.451, 17.078], [1.379, 9.261, 19.234], [2.498, 9.77, 12.731], [3.075, 5.314, 16.29], [4.858, 6.108, 13.999], [1.375, 0.59, 14.12], [6.834, 2.287, 11.837], [4.316, 7.724, 11.756], [5.022, 0.447, 17.136], [5.617, 5.387, 11.648], [4.588, 3.14, 15.894], [2.967, 1.221, 15.707], [8.366, 5.449, 18.196], [6.324, 1.318, 14.591], [7.564, 6.264, 15.172], [0.872, 8.106, 15.085], [6.967, 4.101, 19.564], [9.734, 10.092, 15.497], [10.556, 2.817, 13.876]]}, "notes_on_the_results": {"known_limit": "Where our DFT code holds a lanthanide's 4f shell in the core, it uses pslibrary's PAW files with an added f projector. That projector was set by agreement with VASP, so a repeat in VASP isn't wholly independent. "}, "run_times": ["melt and quench of 2 cells with the learned potential PET-MAD, 64 runs (162 atoms): 2,136 to 4,537 s each on 4 vCPUs (AMD EPYC, Intel Xeon).", "r²SCAN relaxation in our DFT code, 128 runs (162 atoms): 134 to 1,223 s each on 16 vCPUs (AMD EPYC, Intel Xeon).", "HSE06 single point in our DFT code, 4 runs (162 atoms): 414 to 756 s each on 16 vCPUs (AMD EPYC, Intel Xeon)."]}